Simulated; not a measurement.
{"formula": "Fe3Ni", "space_group": "I4/mmm", "property": "plasma frequency and Fermi velocity", "method": {"name": "r²SCAN", "program": "The DFT code and BoltzTraP2 26.3.1", "known_error": "In our tests on 28 metals, its plasma frequencies missed the measured ones by 13% in the median and were mostly too high, most of all in the magnets Fe and FeSn, at 1.7 and 2.6 times the measured."}, "notes": ["BoltzTraP2 interpolated the bands from 1380 irreducible k-points. The sums over the Fermi surface are at 300 K, without spin–orbit coupling. The plasma frequency is Drude's, unscreened. All electrons are taken to have one mean free path λ, which isn't calculated. Correlations that make electrons heavier are left out.", "These are the figures of the magnetic order that is given, and can change much with that order.", "The remaining notes are on the crystal's structure and ground state.", "r²SCAN puts the magnetic metals Cr, Fe and Co too low in energy beside many of their compounds, so one that has been made can seem unstable, most of all where that element is among its competing phases.", "r²SCAN can give a metal moments that are too large, or that the real one lacks, and can choose the wrong order."], "values": {"plasma_frequency_eV": 6.37, "rms_fermi_velocity_1e5_m_per_s": 5.06, "resistivity_times_mean_free_path_1e-16_ohm_m2": 9.03, "lowest_plasma_frequency_eV": 6.32, "highest_plasma_frequency_eV": 6.47, "resistivity_times_mean_free_path_along_best_axis_1e-16_ohm_m2": 8.86, "resistivity_times_mean_free_path_along_worst_axis_1e-16_ohm_m2": 9.39, "spin_polarisation_of_current_percent": 75}, "structure": {"cell": {"a": 3.468, "c": 15.526}, "sites": [["Fe", "4c", 0, 0.5, 0], ["Fe", "4d", 0, 0.5, 0.25], ["Fe", "4e", 0, 0, 0.1249], ["Ni", "4e", 0, 0, 0.3752]], "relaxed_in": "r²SCAN", "starting_structure": "a calculated one from the Alexandria database"}, "ground_state": {"method": "r²SCAN", "program": "dft", "energy_above_hull_meV_per_atom": 74, "magnetic_order": "ferromagnetic"}, "notes_on_the_results": {"notes": ["The plasma frequency is 6.32 eV in the ab plane and 6.47 along c, with a root mean square of 6.37.", "The resistivity times λ is 8.86 × 10⁻¹⁶ Ω m² in the ab plane and 9.39 along c, with a harmonic mean of 9.03.", "The mean plasma frequency is 5.96 eV for the majority spin and 2.24 eV for the minority spin, which add in squares. In these sums the two spins have 0.13 and 0.58 states per eV and atom, with root-mean-square velocities of 10.9 and 1.97 × 10⁵ m/s. With one relaxation time, the current's spin polarisation is 75%, in favour of the majority spin.", "The remaining notes are on the crystal's structure and ground state.", "Another structure of this formula, one built by analogy with a form of Fe₃Co, in space group P4/mmm, lies 50 meV per atom below the crystal."]}, "run_times": {"this_property": ["r²SCAN single point with band energies, 10 runs (8 atoms, 1,125 k-points, spin-polarised): from 9 s (bands at 212 k-points) to 43 s (bands at 320 k-points) on 16 vCPUs, summing to 4.2 min.", "BoltzTraP2, band interpolation and Boltzmann transport, 4 runs (8 atoms, 18 bands): from 31 s (525 irreducible k-points) to 83 s (1,380 irreducible k-points) on 4 vCPUs, summing to 3.2 min.", "Together these used 81 vCPU-minutes."]}}